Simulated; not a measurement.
{"formula": "Zn(H2PO2)2·H2O", "space_group": "P2_1/c", "property": "band gap", "method": {"name": "HSE06, without phonons or spin–orbit coupling, but for the values that name the coupling", "program": "dft"}, "notes": ["HSE06's band edges were sought on its k-mesh, at points where the ground state's bands lie at or near their edges, and where its own levels pointed to a narrower gap. So a place that symmetry doesn't fix is usually taken from those bands, and is only rough.", "Coordinates of k are in the reciprocal axes of the conventional cell."], "values": {"band_gap_eV": 6.75, "gap_type": "indirect", "valence_top_at": "near k = (0.23, 0, −0.57)", "conduction_bottom_at": "Γ", "least_direct_gap_eV": 6.81, "least_direct_gap_at": "Γ", "band_gap_with_spin_orbit_eV": 6.75}, "structure": {"cell": {"a": 7.625, "b": 7.512, "c": 10.399, "beta": 105.15}, "sites": [["Zn", "4e", 0.1957, 0.0406, 0.1031], ["H", "4e", 0.1268, 0.6054, 0.1691], ["H", "4e", 0.1718, 0.0848, 0.4159], ["H", "4e", 0.1766, 0.6988, 0.4205], ["H", "4e", 0.3862, 0.6611, 0.4575], ["H", "4e", 0.4077, 0.1439, 0.8067], ["H", "4e", 0.3726, -0.0146, 0.6213], ["P", "4e", 0.0366, 0.1967, 0.34], ["P", "4e", 0.4704, 0.1306, 0.6911], ["O", "4e", 0.0348, 0.1332, 0.9196], ["O", "4e", 0.0626, 0.2197, 0.2011], ["O", "4e", 0.2798, 0.6635, 0.4933], ["O", "4e", 0.329, 0.5887, 0.7734], ["O", "4e", 0.417, 0.2016, 0.1075]], "relaxed_in": "r²SCAN", "starting_structure": "a measured one from the Crystallography Open Database"}, "ground_state": {"method": "r²SCAN", "program": "dft", "energy_above_hull_meV_per_atom": 39, "band_gap_eV": 5.5, "magnetic_order": "none"}, "notes_on_the_results": {"notes": ["Spin–orbit coupling doesn't change the gap in r²SCAN on this structure, and so is taken not to change HSE06's."], "on_the_method": {"known_error": "In our tests on 19 crystals other than halides to which it gave over 6 eV, HSE06 missed the measured gap, mostly an edge of absorption, by 0.65 eV on average, and was usually too narrow."}}, "run_times": {"this_property": ["HSE06 single point with band energies (56 atoms, 12 k-points, bands at 8 k-points): 37 s on 16 vCPUs (AMD EPYC).", "r²SCAN+SOC single point with band energies (56 atoms, 18 k-points, with a search for the band edges over many further k-points): 37 s on 16 vCPUs (AMD EPYC).", "Together these used 20 vCPU-minutes.", "Of these, the runs added for a study of the band edges with spin–orbit coupling (methods run: r²SCAN+SOC) used 9.9 vCPU-minutes.", "A calculation may also rest on runs that weren't added for it."]}}